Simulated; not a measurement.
{"formula": "Cd3(C4O4)2(OH)2", "space_group": "C2/m", "property": "effective masses", "method": {"name": "r²SCAN+rVV10 without spin–orbit coupling or phonons, as the bare bands' conductivity masses, averaged over each edge's carriers at 300 K", "program": "The DFT code and BoltzTraP2 26.3.1", "known_error": "In our tests against HSE06 with spin–orbit coupling, r²SCAN's mean masses were 8% off for the electrons of 12 semiconductors and 13% off for the holes of nine, which were mostly too light."}, "notes": ["A carrier's mass is the harmonic mean over directions.", "The distance to the next band is the least at one k-point, among the states within 0.1 eV of the edge.", "Values are capped at 50 mₑ. A heavier mass is only rough, and the interpolation's noise can make it far too light.", "Coordinates of k are in the reciprocal axes of the conventional cell.", "The remaining notes are on the crystal's structure and ground state.", "The gap of an oxide of Zn, Cd, In or tetravalent Sn in r²SCAN+rVV10 is often half the real one."], "structure": {"cell": {"a": 13.026, "b": 7.18, "c": 12.684, "beta": 116.44}, "sites": [["Cd", "4e", 0.25, 0.25, 0], ["Cd", "4f", 0.25, 0.25, 0.5], ["Cd", "4i", 0.2092, 0, 0.2152], ["H", "4i", 0.0796, 0, 0.9678], ["H", "4i", 0.3658, 0, 0.4417], ["C", "4i", 0.3723, 0, 0.7353], ["C", "4i", 0.4748, 0, 0.1145], ["C", "8j", 0.0099, 0.103, 0.6363], ["C", "8j", 0.0537, 0.3562, 0.1848], ["C", "8j", 0.1243, 0.1013, 0.7355], ["O", "4i", 0.161, 0, 0.021], ["O", "4i", 0.2829, 0, 0.4078], ["O", "4i", 0.2844, 0, 0.6374], ["O", "4i", 0.3768, 0, 0.0277], ["O", "8j", 0.0544, 0.1837, 0.1756], ["O", "8j", 0.0579, 0.2297, 0.4189], ["O", "8j", 0.1914, 0.2272, 0.7989]], "relaxed_in": "r²SCAN+rVV10", "starting_structure": "a measured one from the Crystallography Open Database"}, "values": {"electron_mass_mₑ": 0.6, "electron_masses_by_direction_mₑ": {"along b": 0.55, "at 6° from [10−1]": 0.58, "at 5° from [101]": 0.67}, "electron_density_of_states_mass_mₑ": 0.59, "effective_density_of_conduction_states_at_300_K_per_cm3": 1.1e+19, "conduction_bottom_at": "Γ", "distance_to_the_next_conduction_band_eV": 0.55, "hole_mass_mₑ": 1.9, "hole_masses_by_direction_mₑ": {"along b": 0.93, "along [101]": 2.0, "at 3° from [10−1]": "over 50"}, "hole_density_of_states_mass_mₑ": 4.3, "effective_density_of_valence_states_at_300_K_per_cm3": 2.2e+20, "valence_top_at": "zone-boundary point k = (1, 0, 0)", "distance_to_the_next_valence_band_eV": 0.0}, "ground_state": {"method": "r²SCAN+rVV10", "program": "dft", "energy_above_hull_meV_per_atom": 313, "magnetic_order": "none"}, "notes_on_the_results": {"notes": ["The valence band comes within 0.02 eV of its top at Γ too.", "Holes, whose edge lies at the zone-boundary point k = (1, 0, 0): 0.93 mₑ along b, 1.97 along [101] and 67 at 3° from [10−1], with a harmonic mean of 1.88. Their band comes within 0.02 eV of that edge at Γ, where the gap counts as direct. Their density-of-states mass, with all bands and valleys, is 4.30 mₑ. At the edge's own wavevector, the next band lies 0.27 eV lower. Among the states within 0.1 eV of the edge, that vertical distance falls to zero."]}, "run_times": {"this_property": ["r²SCAN+rVV10 single point with band energies, 5 runs (46 atoms, 24 k-points): from 14 s (bands at 34 k-points) to 1.9 min (bands at 320 k-points) on 16 vCPUs, summing to 5.1 min.", "BoltzTraP2, band interpolation and Boltzmann transport (46 atoms, 6 bands, 498 irreducible k-points): 4 s on 4 vCPUs (AMD EPYC).", "Together these used 82 vCPU-minutes."]}}